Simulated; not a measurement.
{"formula": "ZrNbGe", "space_group": "Pnma", "property": "orbital make-up of the electronic states", "method": {"name": "r²SCAN, with Löwdin's projections of the states", "program": "our DFT code", "known_error": "In our tests on 61 crystals, our DFT code and VASP agreed within 0.05 eV on a centre and 1 point on a share nine times in ten, but another choice of orbitals often changes a share by 10 to 60% of itself, and typically moves a centre by 0.1 eV, or by 0.3 for an early metal's d and 0.7 for a metal's p."}, "notes": ["Our DFT code projects the states on free atoms' orbitals, made orthogonal by Löwdin's method, and our own script averages over energy, so counts and shares are approximate.", "A shell's centre is the mean energy of the middle 80% of its filled states, over all its element's atoms, and its marks are the means around their 10% and 90% points. Its count includes its share of the bonds, so a formally empty shell has one too.", "Energies are from the Fermi level, and states are counted down to −17 eV. A shell may have gaps between its marks, so its centre is a mean and needn't be a level. Weight in a distant band can pull a mark far out, and the centre too.", "Densities of states are of both spins, and are converged to about 5%, except beside narrow peaks and in dips. Those at the Fermi level are averaged over about 0.1 eV, so beside a steep edge they take in its tail.", "The rest of the states lies in shells that aren't named, such as most elements' outer s, or in no orbital, as between the atoms. Most metals' empty p shells aren't projected on, so their neighbours' counts and shares take in part of that weight."], "structure": {"cell": {"a": 7.061, "b": 3.669, "c": 8.615}, "sites": [["Zr", "4c", 0.05, 0.25, 0.1652], ["Nb", "4c", 0.1287, 0.25, 0.5575], ["Ge", "4c", 0.248, 0.25, 0.8585]], "relaxed_in": "r²SCAN", "starting_structure": "a calculated one, made by putting other elements into a structure from the Materials Project or the Crystallography Open Database and relaxing it with the learned potential PET-OMat"}, "values": {"filled_shells": {"Zr 4d": {"electrons_per_atom": 3.0, "centre_eV": -1.74, "lower_mark_eV": -5.2, "upper_mark_eV": -0.5}, "Nb 4d": {"electrons_per_atom": 4.3, "centre_eV": -1.74, "lower_mark_eV": -4.7, "upper_mark_eV": -0.5}, "Ge 4s": {"electrons_per_atom": 1.3, "centre_eV": -8.95, "lower_mark_eV": -9.6, "upper_mark_eV": -6.7}, "Ge 4p": {"electrons_per_atom": 3.0, "centre_eV": -2.85, "lower_mark_eV": -4.4, "upper_mark_eV": -1.1}}, "states_at_the_fermi_level_per_eV_per_atom": 0.51, "mean_states_per_eV_per_atom_in_ranges_from_the_fermi_level": {"−1.5 to 0 eV": 1.07, "−0.3 to 0 eV": 0.49, "0 to 0.3 eV": 0.43, "0 to 1.5 eV": 0.4}, "shares_at_the_fermi_level_percent": {"Nb 4d": 45, "Zr 4d": 40, "Ge 4p": 8, "Ge 4s": 1, "the rest": 6}, "states_at_the_fermi_level_per_eV_per_atom_of_its_element": {"Zr 4d": 0.61, "Nb 4d": 0.7, "Ge 4s": 0.009, "Ge 4p": 0.13}}, "ground_state": {"method": "r²SCAN", "program": "our DFT code", "energy_above_hull_meV_per_atom": 14, "magnetic_order": "none"}, "notes_on_the_results": {"notes": ["Within 1.5 eV of the Fermi level the density of states, per eV and atom and averaged over about 0.1 eV, is highest (1.74) at −1.15 eV. It stays above half of that from −1.43 to −0.43 eV. Within 1.5 eV of the Fermi level it is lowest (0.23) at +0.50 eV.", "The remaining notes are on the crystal's structure and ground state.", "The crystal lies 14 meV per atom above another structure of this formula, one built by analogy with a form of ZrVGe, in space group I4/mmm."]}, "run_times": {"this_property": ["Our DFT code, r²SCAN single point with density of states (12 atoms, 200 k-points, 1,440-point k-mesh for the density of states): 38 s on 16 vCPUs (AMD EPYC)."]}}